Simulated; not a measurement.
{"formula": "SrTiF6", "space_group": "Fm-3m", "property": "lattice thermal conductivity", "of": {"temperature_K": 600}, "method": {"name": "the phonons' Boltzmann equation by relaxation times, with three-phonon and isotope scattering, and wave-like tunnelling between branches, on forces from r²SCAN", "program": "The DFT code and phono3py 4.13, with our own scripts for the force constants", "known_error": "In our tests near 300 K, some in PBEsol, crystals that were too anharmonic for this method or had imaginary modes came out at 0.3 to 4 times the measured value."}, "notes": ["The crystal is taken as perfectly ordered, and any mixing of its elements on one kind of site, as in a solid solution, would usually lower the conductivity, and greatly if their masses differ widely.", "The remaining notes are on the crystal's structure and ground state.", "The gap of a halide in r²SCAN is typically 25 to 35% too narrow, by our tests."], "caution": "Some of these results are doubtful; see the notes after them.", "values": {"conductivity_W_per_m_K": null}, "structure": {"cell": {"a": 8.571}, "sites": [["Sr", "4a", 0, 0, 0], ["Ti", "4b", 0.5, 0.5, 0.5], ["F", "24e", 0.2817, 0, 0]], "relaxed_in": "r²SCAN", "starting_structure": "a calculated one, made by putting other elements into a structure from the Materials Project or the Crystallography Open Database and relaxing it with the learned potential PET-OMat"}, "ground_state": {"method": "r²SCAN", "program": "dft", "energy_above_hull_meV_per_atom": 14, "magnetic_order": "none"}, "notes_on_the_results": {"notes": ["The conductivity isn't settled, since the fitted force constants give imaginary phonons, among them one of 11i cm⁻¹ at X (in the Brillouin zone of Fm-3m), moving the atoms mostly across the wavevector, with 100% of its kinetic energy on F, so the crystal may be unstable at 0 K in this method, though the error from the fit or the k-points can be as large in a soft mode.", "With the imaginary modes simply left out, phono3py gives 0.87 W/(m K) at 600 K, as a mean over directions. That is by relaxation times and tunnelling, and without four-phonon scattering. It may be far off, and counts as no value. In our test in DFT, five real crystals with modes of up to 110i cm⁻¹ came out at 0.3 to 1.9 times their measured conductivities.", "Its harmonic spectrum, by frozen waves, leaves it unsettled whether any mode is imaginary. The lowest came out at 14i cm⁻¹ at Γ.", "The remaining notes are on the crystal's structure and ground state.", "The crystal lies 14 meV per atom above another structure of this formula, one built by analogy with a form of BaTiF₆, in space group R-3m."]}, "run_times": {"this_property": ["Drawing of randomly displaced supercells: 1 s on 4 vCPUs (AMD EPYC).", "r²SCAN single point, 64 runs: from 8 s (24 atoms, 4 k-points) to 26 s (40 atoms, 2×2×2 k-mesh) on 4 vCPUs (AMD EPYC), summing to 16 min.", "r²SCAN single point, 2 runs (40 atoms, 12 k-points): 12 s each on 16 vCPUs (AMD EPYC).", "r²SCAN DFPT permittivity and Born charges with their ground state (8 atoms, 4×4×4 k-mesh, further k-points of its own for the field's response): 13 s on 4 vCPUs (AMD EPYC).", "phono3py, harmonic phonons, after a fit of force constants to given forces (8 atoms, 1,331 q-points): 7 s on 16 vCPUs (AMD EPYC).", "phono3py, phonon Boltzmann transport by relaxation times with three-phonon scattering, after a fit of force constants to given forces (8 atoms, 1,331 q-points): 24 s on 16 vCPUs (AMD EPYC).", "Together these used 81 vCPU-minutes."]}}